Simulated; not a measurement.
{"formula": "NaYS2", "space_group": "R-3m", "property": "Bader charges", "method": {"name": "r²SCAN, with Bader's analysis of the density", "program": "our DFT code", "known_error": "In our tests on over 100 crystals, our DFT code's and VASP's mean charges of an element differed by 0.01 e in the median, and by about 0.3 e at most, in perchlorates, where our DFT code's match a calculation with all the electrons."}, "notes": ["A Bader charge is not an oxidation state: in a salt it's usually smaller, and in an alloy it also counts how the atoms share the space.", "Our own script averages the atoms' charges, and gives any maximum of the density on a bond between two like atoms of a non-metal or metalloid to those atoms.", "The remaining notes are on the crystal's structure and ground state.", "The gap in r²SCAN is typically 20 to 30% too narrow, by our tests."], "caution": "The crystal's structure or ground state is in some doubt; see the notes after the results.", "values": {"mean_charges_e": {"Na": 0.87, "Y": 2.04, "S": -1.45}, "mean_basin_volumes_Å3": {"Na": 9.3, "Y": 14.3, "S": 33.5}}, "structure": {"cell": {"a": 3.976, "c": 19.862}, "sites": [["Na", "3a", 0, 0, 0], ["Y", "3b", 0, 0, 0.5], ["S", "6c", 0, 0, 0.2428]], "relaxed_in": "r²SCAN", "starting_structure": "a measured one from the Crystallography Open Database"}, "ground_state": {"method": "r²SCAN", "program": "our DFT code", "energy_above_hull_meV_per_atom": 0, "magnetic_order": "none"}, "notes_on_the_results": {"notes": ["The remaining notes are on the crystal's structure and ground state.", "Learned potentials relaxed some other structures of this formula and put them higher, and DFT didn't calculate them, so one may still be lower."]}, "run_times": {"this_property": ["Our DFT code, r²SCAN single point with Bader charges (4 atoms, 500 k-points): 4 s on 4 vCPUs (AMD EPYC)."]}}